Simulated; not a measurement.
{"formula": "CrNbN", "space_group": "P4/nmm", "property": "optical response and colour of a metal", "method": {"name": "r²SCAN", "program": "dft", "known_error": "In our tests on 21 metals, its reflectance near 633 nm missed the measured one by 4 percentage points in the median, but by 19 to 28 in copper, TiN and AuAl₂, and in an earlier test by 38 in VN."}, "notes": ["The spectrum is that of independent particles, without local fields or spin–orbit coupling. The free electrons' damping isn't calculated, but taken as 0.1 eV. The transitions between bands are smeared by 0.1 eV, and their lifetimes, which would smooth peaks and dips, are left out.", "A reflectance is a flat surface's at normal incidence, and the colour is that of its mirror reflection in daylight. They and ε are means over polarisations. The film is free-standing and has that mean ε, and the sunlight is AM1.5G. The sphere is far smaller than the wavelength, and a value for a range is a mean over photon energy. The dip is the lowest clear local minimum from 390 to 750 nm, and its place is only rough.", "These are the figures of the magnetic order that is given, and can change much with that order. The plasma energy and colour can be far off if the moments are false.", "The lowest plasmon is taken as the first energy at which ε₁ rises through zero with an ε₂ under 2, or under 5 if that zero is sharp. The strongest peak of energy loss can lie far higher. Over 8 eV ε₁ often grazes zero, so the plasmon can be many eV wide, and another zero could have counted. Its energy hasn't been tested against measurement.", "The remaining notes are on the crystal's structure and ground state.", "r²SCAN can give a metal moments that are too large, or that the real one lacks, and can choose the wrong order.", "r²SCAN puts the magnetic metals Cr, Fe and Co too low in energy beside many of their compounds, so this crystal's energy above the hull may be too high."], "structure": {"origin_choice": 2, "cell": {"a": 3.027, "c": 7.405}, "sites": [["Cr", "2c", 0.25, 0.25, 0.0894], ["Nb", "2c", 0.25, 0.25, 0.6746], ["N", "2c", 0.25, 0.25, 0.3636]], "relaxed_in": "r²SCAN", "starting_structure": "a measured one from the Crystallography Open Database"}, "values": {"unscreened_plasma_energy_of_free_electrons_eV": 4.79, "least_unscreened_plasma_energy_over_polarisations_eV": 0.83, "polarisation_of_plasmon_and_onset": "across c", "lowest_plasmon_eV": 17.41, "interband_onset_eV": null, "reflectance_percent": {"450 nm": 53, "550 nm": 51, "633 nm": 48, "650 nm": 48}, "permittivity_at_633_nm": {"ε1": 12, "ε2": 19}, "dip_in_reflectance": {"wavelength_nm": 730, "reflectance_percent": 46}, "interband_ε2": {"0.5 eV": 34, "0.75 eV": 25, "1 eV": 16, "1.25 eV": 16, "1.5 eV": 14, "2 eV": 18, "3 eV": 22, "5 eV": 13}, "colour_CIELAB": {"L*": 76, "a*": -1, "b*": -3, "C*": 3}, "sunlight_absorbed_by_an_opaque_piece_percent": 45, "daylight_through_a_10_nm_film_percent": 20, "width_of_hyperbolic_range_eV": 0.19, "absorption_of_a_small_sphere_in_water_um2_per_um3": {"400 to 700 nm": 9.4, "700 to 1350 nm": 5.3}, "mean_interband_ε2_from_800_to_2500_nm": 20}, "ground_state": {"method": "r²SCAN", "program": "dft", "energy_above_hull_meV_per_atom": 70, "magnetic_order": "antiferromagnetic"}, "notes_on_the_results": {"notes": ["The free electrons' plasma energy is 4.79 eV (5.8 across c and 0.8 along c). The plasmon is given for light polarised across c, where the crystal conducts best. That polarisation's ε₁ first rises through zero at 1.58 eV, but with an ε₂ of 15 that is too damped to count as a plasmon. The lowest zero that is sharp, or has little loss, is the plasmon at 17.41 eV.", "Up to 8 eV, the mean ε₂ of the transitions between bands has a local peak of 24 at 2.8 eV. For light polarised across c, the ε₂ of the transitions between bands is already over 1 at 0.3 eV, the lowest energy that is looked at, so no onset is given. A clear window, in which it stays under 1 just above the plasmon, is looked for only where the plasmon lies under 5 eV.", "At 633 nm, depending on the polarisation, it reflects 46% across c and 51% along c, a contrast of 5 points.", "Between 0.5 and 5 eV, a small sphere of it in water absorbs with its most prominent peak at 1.60 eV, where its cross-section for each volume is 7.9 μm² per μm³ and ε is 0.65 + 15i for the polarisation that absorbs most. By 5 eV that cross-section has risen further, to 42. The sphere's plasmon needs ε₁ near −3.5 and a small ε₂.", "From 0.42 eV to 0.61 eV the crystal is hyperbolic: ε₁ is negative for one polarisation and positive for another, and in both larger in size than ε₂. The loss matters least at 0.52 eV, where ε is −106 + 61i across c and 28 + 20i along c. Its lower end is set by the positive ε₁, where ε is 22 + 23i along c. Its upper end is set by the positive ε₁, where ε is 27 + 27i along c."]}, "run_times": {"this_property": ["r²SCAN single point with independent-particle optics (12 atoms, 648 k-points, 85 empty bands, spin-polarised): 14 min on 16 vCPUs (AMD EPYC)."]}}